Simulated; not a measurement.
{"formula": "EuHf(AsO4)2", "space_group": "C2", "property": "refractive index and optical absorption", "method": {"name": "r²SCAN by independent particles, moved to HSE06's gap, without excitons, local fields, phonons or spin–orbit coupling", "program": "dft", "known_error": "In our test on PbTe, whose gap spin–orbit coupling nearly closes, this method falsely made it a solar cell of 28% efficiency."}, "notes": ["The onsets share the error of HSE06's gap. In our tests on three rock-salt chalcogenides of divalent europium, HSE06's gap was 1 to 1.5 eV narrower than the measured one, and we have no test on its other compounds.", "The remaining notes are on the crystal's structure and ground state.", "r²SCAN can make the volume of a compound of divalent Eu 5% too small.", "Going by its formulas, the lowest mixture of competing phases holds more trivalent Eu than the crystal does. r²SCAN binds that ion too weakly, and so puts the crystal too low against that mixture, by up to about 50 meV per atom.", "r²SCAN puts europium's filled 4f states too high, so the real gap may be much wider than r²SCAN's.", "With spin–orbit coupling a gap in r²SCAN is usually too narrow, so it needn't be nearer the real one than the gap without.", "r²SCAN can choose the wrong magnetic order, or give one to a crystal that really has none."], "caution": "Some of these results are doubtful; see the notes after them.", "structure": {"cell": {"a": 8.379, "b": 5.583, "c": 7.533, "beta": 91.95}, "sites": [["Eu", "2a", 0, 0, 0], ["Hf", "2b", 0, 0.9544, 0.5], ["As", "4c", 0.1328, 0.4518, 0.2723], ["O", "4c", 0.0066, 0.2151, 0.302], ["O", "4c", 0.0304, 0.7146, 0.2866], ["O", "4c", 0.2065, 0.4121, 0.0732], ["O", "4c", 0.2387, 0.9448, 0.5518]], "relaxed_in": "r²SCAN", "starting_structure": "a calculated one from the Alexandria database"}, "values": {"refractive_index_at_long_wavelengths": 1.83, "electronic_permittivity": 3.35, "refractive_index_at_589_nm": 2.02, "refractive_index_at_589_nm_by_polarisation": {"along a": 1.92, "along b": 2.03, "along c": 2.11}, "birefringence_at_long_wavelengths": 0.09, "birefringence_at_589_nm": 0.189, "abbe_number": null, "onset_of_direct_absorption_at_1_per_μm_eV": 2.25, "onset_above_band_gap_eV": 0.11, "onset_of_direct_absorption_at_10_per_μm_eV": 2.37, "direct_absorption_at_589_nm_per_μm": 0, "efficiency_of_an_ideal_solar_cell_0.5_μm_thick_by_direct_absorption_percent": 17.1}, "ground_state": {"method": "r²SCAN", "program": "dft", "energy_above_hull_meV_per_atom": 69, "magnetic_order": "antiferromagnetic", "kind_of_order_is_decided_in_this_method": false}, "notes_on_the_results": {"notes": ["Spin–orbit coupling takes much of r²SCAN's gap, so this spectrum, which lacks it, may be far from the real one.", "Every transition is moved up by 1.97 eV, which makes the least direct gap 2.17 eV, as in HSE06. The band gap in HSE06 is 2.14 eV, and without phonons nothing is absorbed between the two.", "The transition across r²SCAN's least direct gap is forbidden or nearly so: its Kane energy 2|p|²/m is under 0.01 eV. No transition at that point up to 3.0 eV higher has a mean Kane energy of 1 eV.", "The polarisations' onsets lie close together: their spread, from where one reaches 1 per μm to where all do, is 0.04 eV.", "Up to 9 eV, the mean ε₂, smoothed by 0.1 eV, has peaks of 1.9 at 2.5 eV and 0.62 at 5.0 eV.", "The mean index doesn't rise from 656 nm to 486, where it is 1.94 and 1.81, so it has no Abbe number.", "Sunlight (AM1.5G) offers 11.8 mA/cm² above the band gap of 2.14 eV, of which a film 500 nm thick on a mirror, with no reflection at its front, absorbs 10.1. With only the radiative loss of a perfect absorber with that gap, a film's efficiency would be 17.1%. That is as uncertain as the absorption near the edge.", "The shift exceeds the gap that it corrects, so the strength of the absorption near the edge is uncertain. Where that absorption is strong, the index is uncertain too, even at long wavelengths. In a magnet one shift for all transitions is crude, and those within an ion's own shell, which colour many such crystals, are missing. r²SCAN misplaces the f levels of Eu, so the transitions from or to them are unreliable.", "The remaining notes are on the crystal's structure and ground state.", "The magnetic order is undecided, since the lowest states are too close to rank with confidence."]}, "run_times": {"this_property": ["HSE06 single point with band energies (24 atoms, 30 k-points, bands at 5 k-points, spin-polarised): 3.3 min on 16 vCPUs (Intel Xeon).", "r²SCAN single point with independent-particle optics (24 atoms, 120 k-points, 60-point k-mesh for the optics, 230 bands, k·p interpolation between the k-points, spin-polarised): 3.7 min on 16 vCPUs (Intel Xeon).", "r²SCAN single point with independent-particle optics (24 atoms, 120 k-points, 1 k-point for the optics, 62 empty bands, spin-polarised): 40 s on 16 vCPUs (AMD EPYC).", "Together these used 2.0 vCPU-hours."]}}